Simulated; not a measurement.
{"formula": "Pb2PtPuO6", "space_group": "C2/m", "property": "refractive index and optical absorption", "method": {"name": "r²SCAN by independent particles, moved to HSE06's gap, without excitons, local fields, phonons or spin–orbit coupling", "program": "dft", "known_error": "We have no test on magnets, and in our tests on 54 other crystals with direct gaps over 1.2 eV, it missed the refractive index measured below the gap by 3% on average."}, "notes": ["Spin–orbit coupling, which is left out, splits a partly filled f shell, and may change the gap and this spectrum markedly.", "The onsets share the error of HSE06's gap. We have no test on such magnets, and in our tests on four magnetic dioxides of actinides HSE06 missed the measured gap by 0.3 eV on average.", "The remaining notes are on the crystal's structure and ground state.", "A partly filled 5f shell has several states in r²SCAN, and a calculation can end in one that is up to 0.1 eV per atom above the lowest, with another gap and another ranking of the magnetic orders.", "r²SCAN puts the filled 5f levels of plutonium too high and the empty ones too low, so the real gap may be much wider than r²SCAN's, as it was by 1.5 to 2 eV in our tests of three dioxides.", "r²SCAN can choose the wrong magnetic order, or give one to a crystal that really has none."], "caution": "The crystal's structure or ground state is in some doubt; see the notes after the results.", "values": {"refractive_index_at_long_wavelengths": 2.86, "electronic_permittivity": 8.16, "refractive_index_at_589_nm": 3.17, "refractive_index_at_589_nm_by_polarisation": {"nearly perpendicular to the bc plane": 2.91, "along b": 3.04, "at 6° from c": 3.55}, "birefringence_at_long_wavelengths": 0.101, "birefringence_at_589_nm": 0.649, "abbe_number": null, "onset_of_direct_absorption_at_1_per_μm_eV": 1.5, "onset_above_band_gap_eV": 0.09, "onset_of_direct_absorption_at_10_per_μm_eV": 1.74, "direct_absorption_at_589_nm_per_μm": 8.6, "efficiency_of_an_ideal_solar_cell_0.5_μm_thick_by_direct_absorption_percent": 29.7}, "structure": {"cell": {"a": 10.877, "b": 5.755, "c": 5.045, "beta": 107.93}, "sites": [["Pb", "4i", 0.2213, 0, 0.7035], ["Pt", "2a", 0, 0, 0], ["Pu", "2d", 0, 0.5, 0.5], ["O", "4i", 0.3389, 0, 0.2273], ["O", "8j", 0.086, 0.2353, 0.2939]], "relaxed_in": "r²SCAN", "starting_structure": "a calculated one from the Alexandria database"}, "ground_state": {"method": "r²SCAN", "program": "dft", "energy_above_hull_meV_per_atom": 101, "magnetic_order": "antiferromagnetic"}, "notes_on_the_results": {"notes": ["Every transition is moved up by 0.85 eV, which makes the least direct gap 1.50 eV, as in HSE06. The band gap in HSE06 is 1.41 eV, and without phonons nothing is absorbed between the two.", "The transition across r²SCAN's least direct gap is weak: its Kane energy 2|p|²/m is 0.09 eV, as a mean over polarisations. The first transition at that point whose mean Kane energy is 1 eV or more lies 2.28 eV higher.", "Some polarisation reaches 1 per μm at 1.50 eV, and at 1.60 eV all of them do, a spread of 0.10 eV. The first polarisation lies at 10° from c and the last at 35° from a, 83° apart.", "Up to 8 eV, the mean ε₂, smoothed by 0.1 eV, has peaks of 5.9 at 2.3 eV, 4.6 at 3.1 eV, 5.6 at 4.0 eV and 7.2 at 7.4 eV.", "Light of 589 nm lies above the direct gap, so the index there is the real part of a complex one, which we haven't tested and which can change fast with the wavelength. The mean index doesn't rise from 656 nm to 486, where it is 3.14 and 2.55, so it has no Abbe number.", "Sunlight (AM1.5G) offers 32.4 mA/cm² above the band gap of 1.41 eV, of which a film 500 nm thick on a mirror, with no reflection at its front, absorbs 29.1 by direct transitions. With only the radiative loss of a perfect absorber with that gap, a film's efficiency would be 29.7%. That is as uncertain as the absorption near the edge.", "The shift exceeds the gap that it corrects, so the strength of the absorption near the edge is uncertain. Where that absorption is strong, the index is uncertain too, even at long wavelengths. In a magnet one shift for all transitions is crude, and those within an ion's own shell, which colour many such crystals, are missing. With Pb and Pu, spin–orbit coupling could lower the edge by anything from almost nothing to about 1.2 eV, and no value from this spectrum is corrected for that. If p, d or f levels of Pb, Pt and Pu form a band edge, spin–orbit coupling mixes them, which can brighten a weak or forbidden transition, though not one that parity forbids, and can shrink the spread between polarisations. r²SCAN misplaces the f levels of Pu, so the transitions from or to them are unreliable.", "The remaining notes are on the crystal's structure and ground state.", "The ground state's moments on plutonium are the spins alone, without the orbital moments that spin–orbit coupling brings. The real moments on plutonium, and their order, may be quite different, or they may vanish."]}, "run_times": {"this_property": ["HSE06 single point with band energies, 2 runs (20 atoms, 24 k-points, bands at 6 k-points, spin-polarised): 5.8 to 12 min each on 16 vCPUs.", "PBEsol+U single point, 2 runs (20 atoms, 15 k-points, spin-polarised): 22 to 35 s each on 4 vCPUs (Intel Xeon).", "PBEsol+U search for the lowest filling of the orbitals (20 atoms, 15 k-points, spin-polarised, light settings): 85 s on 4 vCPUs (Intel Xeon).", "r²SCAN single point with independent-particle optics, 2 runs (20 atoms, 144 k-points, spin-polarised): 84 s (1 k-point for the optics, 61 empty bands) and 33 min (97 empty bands, k·p interpolation between the k-points) on 16 vCPUs (Intel Xeon).", "Together these used 14 vCPU-hours."]}}